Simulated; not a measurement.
{"formula": "Ag2ZnSiTe4", "space_group": "I-4", "property": "relaxed structure and formation energy", "method": {"name": "r²SCAN+rVV10", "program": "dft", "known_error": "On compounds with a large volume per atom in our tests, it missed measured formation enthalpies by 0.06 eV per atom and volumes by 1.7% on average. Its competing phases and elements may have used any of our builds. Put on one zero, their energies agreed within 0.13 meV per atom in nine of ten, but about one magnetic run in fifty ended in another state."}, "notes": ["A learned potential took the relaxation's first steps, and DFT finished it. No distortion of lower symmetry was looked for, except any that an order of spins or orbitals brings, so the crystal may be unstable against one.", "The values with spin–orbit coupling rest on a further run, with no atom moved. All the others leave it out.", "The hull is built from a list of measured and predicted phases of these elements, in the same method. Most of those were relaxed by a learned potential and then loosely by DFT, which in a few left the potential's cell as it was.", "In our tests the cohesive energies of 22 transition metals missed by 0.4 eV per atom on average, and a compound carries its elements' errors in proportion.", "A label such as Ag1 counts that element's sites, in the structure's order.", "The formation energy is relative to fcc Ag, hcp Zn, diamond Si and trigonal Te.", "Our list of phases has no other structure of this formula, so none was compared.", "r²SCAN+rVV10 puts Cu's and Ag's filled d levels too high, so such a compound's gap is typically 0.6 to 1.1 eV too narrow, and can close.", "With spin–orbit coupling a gap in r²SCAN+rVV10 is usually too narrow, so it needn't be nearer the real one than the gap without."], "structure": {"cell": {"a": 6.303, "c": 11.816}, "sites": [["Ag", "2a", 0, 0, 0], ["Ag", "2c", 0, 0.5, 0.25], ["Zn", "2b", 0, 0, 0.5], ["Si", "2d", 0, 0.5, 0.75], ["Te", "8g", 0.2243, 0.2593, 0.6269]], "relaxed_in": "r²SCAN+rVV10", "before_relaxation": {"source": "a calculated one, made by putting other elements into a structure from the Materials Project or the Crystallography Open Database and relaxing it with the learned potential PET-OMat", "space_group": "I-4", "cell": {"a": 6.39, "c": 12.041}, "sites": [["Ag", "2a", 0, 0, 0], ["Ag", "2c", 0, 0.5, 0.25], ["Zn", "2b", 0, 0, 0.5], ["Si", "2d", 0, 0.5, 0.75], ["Te", "8g", 0.2248, 0.2601, 0.6272]]}}, "values": {"formation_energy_eV_per_atom": -0.196, "energy_above_hull_meV_per_atom": 1, "cohesive_energy_eV_per_atom": 3.05, "band_gap_eV": 1.1, "gap_is_direct": true, "least_direct_gap_eV": 1.1, "density_g_per_cm3": 5.8, "volume_Å3_per_atom": 29.34, "magnetic_order": "none", "formation_energy_with_spin_orbit_eV_per_atom": -0.188, "band_gap_with_spin_orbit_eV": 0.92, "least_direct_gap_with_spin_orbit_eV": 0.92, "dimensions_of_bonding": 3, "is_polar": false, "nearest_neighbours_Å": {"Si–Te": 2.53, "Zn–Te": 2.63, "Ag–Te": 2.75}, "neighbours": {"Ag1": "4 Te at 2.75 Å [AgTe₄ tetrahedron, angles 107 to 114°]", "Ag2": "4 Te at 2.79 Å [AgTe₄ tetrahedron, angles 106 to 117°]", "Zn": "4 Te at 2.63 Å [ZnTe₄ tetrahedron]", "Si": "4 Te at 2.53 Å [SiTe₄ tetrahedron]", "Te": "1 Si at 2.53 Å, 1 Zn at 2.63 Å and 2 Ag at 2.75 and 2.79 Å"}, "lowest_mixture_of_other_formulas": [{"formula": "Ag8SiTe6", "space_group": "Pmn2_1", "share_of_atoms": 0.469, "formation_energy_eV_per_atom": -0.085, "structure_is_from": "Alexandria"}, {"formula": "SiTe2", "space_group": "P2_1/c", "share_of_atoms": 0.281, "formation_energy_eV_per_atom": -0.082, "structure_is_by_analogy": true}, {"formula": "ZnTe", "space_group": "F-43m", "share_of_atoms": 0.25, "formation_energy_eV_per_atom": -0.534, "structure_is_from": "the Materials Project"}], "energy_above_that_mixture_meV_per_atom": 1}, "notes_on_the_results": {"notes": ["Through its 4 Te, each Ag shares corners with 4 Ag (Ag–Te–Ag 102°), 4 Zn and 4 Si. Through its 4 Te, Zn shares corners with 8 Ag and 4 Si. Through its 4 Te, Si shares corners with 8 Ag and 4 Zn.", "No moments survive from a start with parallel spins.", "The band gap is direct, at Γ."]}, "run_times": {"relaxation_and_ground_state": ["The learned potential PET-MAD, first guess at the structure, which DFT may not use (8 atoms): 13 s on 4 vCPUs (AMD EPYC).", "r²SCAN+rVV10 single point, 3 runs (8 atoms): from 6 s (32 k-points) to 16 s (200 k-points) on 4 vCPUs, summing to 32 s.", "r²SCAN+rVV10 relaxation (8 atoms, 36 k-points, 5 steps): 11 s on 4 vCPUs (AMD EPYC 9R45).", "r²SCAN+rVV10 single point with band energies, 2 runs (8 atoms, 36 k-points): 14 s (bands at 18 k-points) and 20 s (bands at 62 k-points) on 4 vCPUs.", "r²SCAN+rVV10+SOC single point with band energies (8 atoms, 32 k-points, bands at 9 k-points): 14 s on 4 vCPUs (AMD EPYC 9R45).", "r²SCAN+rVV10+SOC single point with band energies (8 atoms, 32 k-points, with a search for the band edges over many further k-points): 4 s on one H100 GPU.", "Together these used 6.9 vCPU-minutes and 4 s of an H100."]}}